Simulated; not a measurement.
{"material": "amorphous Ga₂₃Ge₁₀Se₅₄S₁₃", "family": "infrared chalcogenide glasses", "design": {"base": "Se", "second": "Ga", "second_percent": 23, "third": "S", "third_percent": 13, "fourth": "Ge", "fourth_percent": 10}, "nominal_atomic_percent": {"Ga": 23.0, "Ge": 10.0, "S": 13.0, "Se": 54.0}, "method": "One cell of this glass, which learned potentials quenched from the melt and DFT then relaxed. One cell's values scatter about the glass's. The melts were cooled under a load, which was chosen to bring six trial glasses near their measured densities. So fast a quench leaves more disorder than a real glass has, and the composition may really crystallise or unmix. VASP then calculated the cells in r²SCAN+rVV10 at one k-point, without spin. A cell counts as relaxed if no force is over 0.15 eV/Å. A learned potential proposes how the ions follow a strain or a field, and directions in which it slides are pinned. That can leave one cell's modulus a fifth too high. The moduli are Voigt's averages, an upper bound. Neighbours are counted within 0.4 Å of the sum of their covalent radii but not across four-membered rings, and their means are over the atoms. The mean bond length averages each kind of bond's median. The formation energy is from the elements' crystals and molecules, whose runs had their own cutoff and k-meshes, with no correction. The electrons' responses are plain r²SCAN's. The spectrum is of independent electrons on a finer mesh, with the empty bands raised by HSE06's shift. Tauc's line is fitted where α is 100,000 to 400,000 per cm. The index is at 1550 nm, from that spectrum alone. The index leaves out the defects' absorption, below the Tauc gap or under 0.25 eV in r²SCAN. A nearly gapless cell's index can be a fifth from the others'.", "check_against_measurements": {"summary": "Against measurements on chalcogenide films and glasses, this method's mean error, and its root-mean-square error in a change, were: density 3% low and 4% (32 cases, and 1 with no value); Young's modulus 14% low and 20% (32 cases); index 7% high and 11% (18 cases); dielectric constant κ 4% high and 24% (8 cases, and 2 with no value); Tauc gap 22% low and 29% (27 cases). Over amorphous materials of all sorts, they were 1% high and 2% for 50 bond lengths, and 1% high and 13% for 53 coordination numbers. Between like materials the Tauc gap did no better than predicting no change. There were too few cases to judge dielectric constant κ. No formation energy or thermal conductivity was compared.", "properties": {"density": {"bar": "met", "least_change_taken_as_resolved": "10%"}, "Young's modulus": {"bar": "missed, with an error in a change of 20%, against a bar of 13% and 44% for predicting no change", "least_change_taken_as_resolved": "22%"}, "refractive index": {"bar": "missed, with an error in a change of 11%, against a bar of 3.5% and 22% for predicting no change", "least_change_taken_as_resolved": "13%"}, "mean bond length": {"bar": "missed, with an error in a change of 2.7% among films, against a bar of 2% and 22% for predicting no change", "least_change_taken_as_resolved": "4%"}, "mean coordination number": {"bar": "missed, with an error in a change of 13% (15% among films), against a bar of 10% and 69% for predicting no change", "least_change_taken_as_resolved": "17%"}}, "failed": {"Tauc gap, between like materials": "an error in a change of 29%, against a bar of 9% and 24% for predicting no change"}}, "atoms_in_the_cell": {"Ga": 22, "Ge": 10, "S": 13, "Se": 53}, "density_g_per_cm3": 4.207, "youngs_modulus_gpa": 26.971, "mean_coordination": 2.898, "mean_bond_length_angstrom": 2.379, "formation_energy_ev_per_atom": -0.373, "bulk_modulus_gpa": 18.977, "shear_modulus_gpa": 10.676, "failures": [], "structure_from_the_learned_potential": {"cubic_cell_side_angstrom": 13.858, "positions_angstrom": {"Ga": [[5.374, 1.223, 2.632], [9.509, 0.319, 7.574], [6.658, 9.529, 10.95], [1.539, 6.122, 7.548], [13.557, 10.217, 12.149], [5.981, 9.804, 0.235], [2.091, 2.469, 9.917], [6.374, 4.864, 1.372], [11.701, 12.733, 2.328], [4.612, 7.067, 13.08], [13.825, 3.98, 13.235], [3.824, 10.447, 11.789], [6.801, 7.224, 4.407], [5.205, 2.829, 10.324], [2.991, 12.512, 4.58], [13.85, 0.474, 0.06], [12.843, 7.433, 0.468], [11.804, 2.672, 2.184], [9.698, 6.749, 2.39], [7.146, 1.958, 13.371], [12.373, 6.219, 7.86], [0.919, 12.865, 9.832]], "Ge": [[9.596, 11.132, 9.152], [8.201, 3.145, 9.478], [8.774, 0.409, 2.906], [13.318, 3.748, 5.257], [1.13, 6.915, 11.188], [5.174, 4.145, 4.859], [2.743, 2.388, 4.927], [4.911, 10.432, 3.481], [10.062, 7.863, 5.696], [12.094, 9.241, 3.097]], "S": [[5.391, 0.876, 0.411], [6.323, 3.3, 3.09], [11.555, 3.678, 0.013], [13.679, 5.936, 5.933], [9.367, 12.684, 10.711], [13.526, 7.668, 2.586], [12.783, 11.747, 10.602], [6.641, 5.467, 5.788], [6.738, 10.45, 2.249], [1.502, 9.178, 11.34], [3.178, 0.784, 3.366], [11.968, 8.963, 12.933], [7.383, 6.776, 2.219]], "Se": [[3.919, 1.082, 9.39], [4.979, 11.551, 5.56], [10.112, 4.278, 10.283], [3.288, 3.907, 11.656], [7.154, 1.414, 11.004], [8.677, 11.982, 7.165], [7.891, 4.132, 13.59], [0.629, 1.682, 5.706], [3.829, 6.406, 7.247], [6.408, 4.707, 9.538], [11.997, 10.698, 8.804], [4.545, 9.235, 9.871], [10.608, 12.838, 0.045], [4.084, 8.572, 6.434], [3.579, 6.23, 10.857], [13.318, 5.02, 11.078], [11.364, 0.881, 6.068], [11.218, 3.208, 6.37], [13.359, 11.1, 2.358], [1.072, 12.457, 6.029], [12.343, 3.934, 8.98], [13.288, 4.313, 3.001], [0.215, 7.659, 8.821], [9.626, 2.607, 3.084], [11.796, 0.647, 12.706], [2.525, 12.585, 11.791], [8.378, 13.686, 0.521], [10.038, 9.053, 1.964], [13.204, 0.705, 2.401], [4.462, 8.053, 4.097], [4.616, 2.427, 6.375], [10.3, 5.873, 4.459], [0.976, 6.168, 13.708], [7.999, 8.962, 5.449], [0.124, 1.18, 10.273], [4.163, 5.489, 0.901], [10.175, 6.961, 7.878], [10.578, 0.375, 9.699], [7.979, 2.157, 7.371], [2.969, 4.542, 3.959], [11.846, 9.436, 5.45], [2.066, 11.743, 8.076], [6.814, 0.026, 4.09], [1.226, 3.854, 8.168], [6.121, 11.483, 12.331], [6.896, 7.868, 12.829], [8.741, 9.108, 9.965], [1.507, 2.271, 13.734], [10.856, 5.903, 0.312], [9.954, 12.45, 3.809], [3.621, 9.167, 0.031], [0.95, 11.988, 13.556], [2.912, 11.197, 2.576]]}}, "structure_relaxed_by_dft": {"cubic_cell_side_angstrom": 13.94, "positions_angstrom": {"Ga": [[5.425, 1.253, 2.645], [9.525, 0.347, 7.655], [6.703, 9.621, 10.984], [1.579, 6.126, 7.599], [13.605, 10.226, 12.206], [6.027, 9.858, 0.231], [2.077, 2.456, 10.003], [6.438, 4.915, 1.355], [11.788, 12.793, 2.363], [4.625, 7.141, 13.136], [13.904, 4.014, 13.326], [3.936, 10.577, 11.872], [6.864, 7.295, 4.381], [5.212, 2.842, 10.388], [3.048, 12.587, 4.633], [13.902, 0.45, 0.021], [12.923, 7.457, 0.482], [11.908, 2.651, 2.208], [9.803, 6.76, 2.391], [7.136, 1.988, 13.415], [12.455, 6.26, 7.883], [0.894, 12.912, 9.89]], "Ge": [[9.657, 11.226, 9.202], [8.221, 3.195, 9.546], [8.849, 0.422, 2.933], [13.43, 3.75, 5.315], [1.059, 6.891, 11.267], [5.195, 4.211, 4.861], [2.774, 2.431, 4.916], [4.963, 10.521, 3.501], [10.139, 7.884, 5.696], [12.182, 9.285, 3.123]], "S": [[5.43, 0.867, 0.417], [6.353, 3.356, 3.092], [11.647, 3.687, 0.044], [13.783, 5.945, 5.958], [9.455, 12.754, 10.791], [13.62, 7.715, 2.6], [12.835, 11.786, 10.652], [6.668, 5.539, 5.781], [6.789, 10.516, 2.251], [1.473, 9.112, 11.487], [3.226, 0.799, 3.382], [11.999, 8.996, 13.05], [7.485, 6.825, 2.19]], "Se": [[3.921, 1.094, 9.461], [5.046, 11.625, 5.597], [10.156, 4.289, 10.319], [3.28, 3.932, 11.745], [7.185, 1.437, 11.047], [8.687, 12.081, 7.239], [7.945, 4.132, 13.65], [0.684, 1.694, 5.713], [3.876, 6.466, 7.3], [6.389, 4.721, 9.539], [12.051, 10.801, 8.817], [4.559, 9.37, 9.927], [10.652, 12.885, 0.083], [4.104, 8.623, 6.448], [3.484, 6.227, 10.926], [13.281, 5.118, 11.195], [11.436, 0.867, 6.174], [11.315, 3.185, 6.473], [13.431, 11.14, 2.37], [1.112, 12.53, 6.081], [12.397, 3.98, 8.982], [13.334, 4.324, 3.06], [0.239, 7.673, 8.88], [9.737, 2.607, 3.13], [11.829, 0.596, 12.795], [2.504, 12.628, 11.861], [8.437, 13.751, 0.561], [10.106, 9.091, 2.036], [13.322, 0.681, 2.386], [4.516, 8.138, 4.086], [4.621, 2.502, 6.394], [10.395, 5.891, 4.474], [0.98, 6.195, 13.808], [8.089, 9.011, 5.458], [0.091, 1.16, 10.309], [4.227, 5.555, 0.879], [10.238, 6.996, 7.882], [10.593, 0.425, 9.79], [7.997, 2.189, 7.449], [2.968, 4.601, 3.99], [11.941, 9.451, 5.483], [2.091, 11.821, 8.128], [6.872, 0.054, 4.1], [1.186, 3.876, 8.289], [6.204, 11.569, 12.423], [6.915, 7.918, 12.855], [8.816, 9.201, 10.038], [1.483, 2.26, 13.791], [10.941, 5.886, 0.298], [10.022, 12.537, 3.838], [3.651, 9.258, 0.007], [0.926, 12.03, 13.618], [2.973, 11.309, 2.59]]}}, "run_times": ["melt and quench on a learned NEP in LAMMPS, and an anneal on PET-MAD-S 1.6, 6 runs (98 to 102 atoms): 804 to 1,118 s each on 4 vCPUs (Intel Xeon).", "r²SCAN+rVV10 relaxation in VASP, 6 runs (98 to 102 atoms): 462 to 1,219 s each on 16 vCPUs (AMD EPYC).", "r²SCAN response to a field in VASP, 2 runs (98 atoms): 1,661 to 1,800 s each on 16 vCPUs (AMD EPYC, Intel Xeon).", "r²SCAN+rVV10 force constants in VASP, with no result: 346 s on 16 vCPUs (AMD EPYC).", "r²SCAN+rVV10 elastic constants in VASP, 6 runs (98 to 102 atoms): 868 to 1,410 s each on 16 vCPUs (AMD EPYC).", "HSE06 levels in VASP, 4 runs (98 to 102 atoms): 144 to 989 s each on 16 vCPUs (AMD EPYC, Intel Xeon).", "r²SCAN optical spectrum in VASP, 4 runs (98 to 102 atoms): 728 to 982 s each on 16 vCPUs (AMD EPYC).", "r²SCAN response to a field in VASP, with no result, 2 runs: 116 to 136 s each on 16 vCPUs (AMD EPYC).", "r²SCAN+rVV10 force constants in VASP (98 atoms): 680 s on 16 vCPUs (AMD EPYC)."]}